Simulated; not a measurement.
{"formula": "As2Te3", "space_group": "C2/m", "property": "electronic permittivity and Born charges", "method": {"name": "HSE06 perturbation theory, with the ions held, on the structure from r²SCAN+rVV10", "program": "dft", "known_error": "In our tests of HSE06 on 19 crystals without moments, the electronic permittivity was typically 2% from the measured one, and at worst 35% too low."}, "notes": ["The structure's stability wasn't tested in HSE06.", "The values leave out spin–orbit coupling.", "The remaining notes are on the crystal's structure and ground state.", "Without spin–orbit coupling, a narrow gap in r²SCAN+rVV10 of a compound of Sb, Te, Hg or Tl can be too wide as well as too narrow.", "With spin–orbit coupling a gap in r²SCAN+rVV10 is usually too narrow, so it needn't be nearer the real one than the gap without."], "caution": "Some of these results are doubtful; see the notes after them.", "values": {"electronic_permittivity": null, "refractive_index": null, "principal_refractive_indices": null, "birefringence": null, "reflectance_below_the_gap": null, "electronic_polarisability_Å3_per_formula_unit": null, "electronic_permittivity_tensor": null, "born_charges_e": null}, "structure": {"cell": {"a": 14.626, "b": 4.022, "c": 9.992, "beta": 94.76}, "sites": [["As", "4i", 0.1181, 0, 0.4388], ["As", "4i", 0.2951, 0, 0.8587], ["Te", "4i", 0.1284, 0, 0.9681], ["Te", "4i", 0.2787, 0, 0.336], ["Te", "4i", 0.4649, 0, 0.7119]], "relaxed_in": "r²SCAN+rVV10", "starting_structure": "a measured one from the Crystallography Open Database"}, "ground_state": {"method": "r²SCAN+rVV10", "program": "dft", "energy_above_hull_meV_per_atom": 0, "magnetic_order": "none"}, "notes_on_the_results": {"notes": ["The numbers that follow are only as calculated, and are too unsure to count as results. The response to a field didn't converge with the k-points of our usual mesh, and no finer one was run.", "Electronic permittivity ε∞, with the ions held: 29.15 along b, and from 13.38 to 23.82 in the plane of a and c, with a mean of 22.12. Well below the gap and above the vibrations, the mean gives a refractive index of 4.703, and the birefringence is 1.742.", "Born charges in e, as means over directions: As1 +3.28 (principal values +0.67, +4.31 and +4.86), As2 +6.56 (principal values +2.43, +7.40 and +9.86), Te1 −3.47 (principal values −5.38, −3.51 and −1.51), Te2 −3.84 (principal values −6.23, −5.21 and −0.10), Te3 −2.54 (principal values −3.60, −3.11 and −0.90).", "Where the gap without exact exchange is narrow or closed, as it is here, HSE06's electronic permittivity can be far off."]}, "run_times": {"this_property": ["HSE06 single point (10 atoms, 36 k-points): 1.8 min on 16 vCPUs (Intel Xeon).", "HSE06 DFPT permittivity and Born charges with their ground state (10 atoms, 36 k-points): 28 min on 16 vCPUs (AMD EPYC).", "Together these used 7.9 vCPU-hours."]}}